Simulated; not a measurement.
{"formula": "Y2Pt2Sn", "space_group": "C2/c", "property": "core-level binding energy in X-ray photoemission", "of": {"line": "Y 3d5/2"}, "method": {"name": "HSE06 without the valence electrons' spin–orbit coupling, with a core electron lifted to the Fermi level on one atom in a supercell of 40 atoms, and the valence electrons relaxed (ΔSCF)", "program": "dft", "known_error": "In our tests without moments, this calculation in HSE06 put 15 measured lines of elements past Ti too low by 0.4 to 2.8 eV, so only differences between one element's crystals should be set against measurements."}, "notes": ["The energies are the calculation's own, with no measured line to set their scale. In the supercell, the DFT code's search for a lower state of the electrons was off. Satellites, vibrations and surfaces are left out."], "structure": {"cell": {"a": 9.972, "b": 5.572, "c": 8.155, "beta": 105.46}, "sites": [["Y", "8f", 0.1512, 0.1537, 0.1522], ["Pt", "8f", 0.1344, 0.3676, 0.4952], ["Sn", "4e", 0, 0.6869, 0.25]], "relaxed_in": "r²SCAN", "starting_structure": "a calculated one from the Alexandria database"}, "values": {"binding_energy_from_the_fermi_level_eV": 155.49, "counted_from": "the Fermi level"}, "ground_state": {"method": "r²SCAN", "program": "dft", "energy_above_hull_meV_per_atom": 69, "magnetic_order": "none"}, "notes_on_the_results": {"notes": ["The same calculation in plain r²SCAN gives 156.78 eV. Part of that difference is the core's own, and alike in all of the element's crystals."]}, "run_times": {"this_property": ["HSE06 single point (10 atoms, 120 k-points): 24 s on 16 vCPUs (AMD EPYC).", "HSE06 ΔSCF core-level binding energy from a ground state and a spin-polarised core-hole run (40 atoms, 32 k-points): 1.9 h on 32 vCPUs (Intel Xeon).", "r²SCAN single point (10 atoms, 128 k-points): 42 s on 4 vCPUs (Intel Xeon).", "r²SCAN ΔSCF core-level binding energy from a ground state and a spin-polarised core-hole run (40 atoms, 32 k-points): 8.7 min on 16 vCPUs (Intel Xeon).", "Together these used 64 vCPU-hours."]}}